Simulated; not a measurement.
{"material": "amorphous SiO₂/largely crystalline HfO₂ with an oxide layer of 75% Ta and 25% P", "family": "dipole layers between amorphous silica and largely crystalline hafnia", "design": {"dopant": "Ta", "codopant": "P", "share": 25}, "added_cations_1e14_per_cm2": {"P": 1.81, "Ta": 5.44}, "method": "Learned potentials made this structure. NEP89 quenched the two films, and PET-MAD relaxed them, and then, with every mass set to 25 u, melted the middle of the stack at 5000 K, held it at 3200 K for 4.5 ps, cooled it to 1400 K in 9 ps and then to 100 K, and relaxed it. r²SCAN at 500 eV (PAW, Γ point, dipole correction) then relaxed it for up to 12 steps, towards 0.12 eV/Å. Atoms tagged 0 stayed where the potentials put them, and those tagged 2 moved as one body. The undoped stacks' and crystalline oxides' values were calculated beforehand in the DFT code, with the same PAW files. A threshold shift is the vacuum step of a blank, which is the same stack with a layer of HfO₂, less this stack's. In trials with P alone, no chain of bonds joined the silica to the hafnia in 3 of 16 cells. The shift of such a cell is that of two separate faces with the oxide between them, and not of a bonded gate stack.", "check_against_measurements": "This method missed its check: for six elements, differences between mean shifts were 0.32 V off, where 0.25 was allowed and predicting no change gives 0.44. That supports a large change's direction, and not its size. The other quantities are unchecked.", "limits": "There is no silicon channel, gate metal or fixed charge, and the layer was put at the interface by hand. The potentials have no explicit long-range electrostatics. PET-MAD's energies favour large dipoles more than r²SCAN's do, so it probably exaggerates differences between layers. The slab's free faces can set its gap. The melt's height is fixed by an assumed volume for each oxide, which the added thickness mostly repeats.", "note": "This is one small glass. Its step scatters from glass to glass by 0.6 to 1.2 V, depending on the layer, so only the mean of many is a prediction. A state's shares are as the DFT code divides it among the atoms, and another division would give other shares.", "zero_of_the_shifts": "The blank only adds HfO₂ to HfO₂, which should shift nothing, yet its vacuum step lies 0.26 ± 0.05 V from that of the stack with no layer, for an unknown cause. So the zero of these shifts is unsure by about that much, and those from the blank were mostly more negative than the measured ones. This layer's mean shift is negative from the blank and positive from the stack with no layer, so the calculation doesn't show which way it moves a threshold.", "threshold_shift_of_all_cells_V": {"mean": -0.209, "standard_error": 0.077, "cells": 125, "mean_from_the_stack_with_no_layer": 0.042}, "r2SCAN": {"vacuum_step_hafnia_less_silica_eV": -1.029, "slab_gap_eV": 3.594, "highest_filled_state_shares": {"O": 0.96, "Si": 0.0, "Hf": 0.04, "Ta": 0.0, "P": 0.0}, "lowest_empty_state_shares": {"O": 0.35, "Si": 0.0, "Hf": 0.05, "Ta": 0.6, "P": 0.0}, "threshold_shift_V": -0.266, "largest_force_left_eV_per_angstrom": 0.092, "dopants": {"P": {"effective_coordination_number": 3.97, "oxygen_bond_angstrom": 1.531, "share_of_its_oxygens_on_Si": 0.12, "share_of_its_oxygens_on_Hf": 0.5}, "Ta": {"effective_coordination_number": 4.95, "oxygen_bond_angstrom": 1.923, "share_of_its_oxygens_on_Si": 0.27, "share_of_its_oxygens_on_Hf": 0.46}}, "Si_O_Si_bridges": 44, "oxygens_on_one_Si": 8, "O_O_bonds": 0}, "structure_from_the_learned_potentials": {"cell_angstrom": [10.5, 10.5, 30.0], "elements": "O O Si O O O O Si O O O Si O O O Si O Si Si O O O O O O O Si O Si Si O O O Si O O Si O Si O Si O O O O Si O O Si O Si O O O O Si O O Si O O Si Si O O Si Si O Si Si O O O O Hf O O O O O O O O O Hf Hf O Hf Hf O O Hf O Hf O O O Hf O Hf Hf O O O O O O Hf Hf O O O Hf Hf O O Hf O Hf O O Hf O O O Hf O O O O Hf Hf O Hf O O O Hf O O O O Hf Hf O O O Ta O P O O O O Ta O O P O O Ta O O Ta O O O O O Ta O Ta", "tags": "1000100110000110010010110010011010101111100110011111001110000100111100112212111222122212111221121121212122212211121212112222122111122211211121211111111111111111111111111111", "positions_angstrom": [[6.457, 9.304, 9.892], [10.329, 9.98, 5.519], [3.38, 1.358, 6.222], [6.757, 5.049, 8.416], [0.724, 9.144, 9.989], [6.169, 8.656, 5.719], [4.841, 9.188, 7.901], [3.879, 7.245, 10.777], [5.434, 4.826, 13.635], [3.032, 5.545, 5.294], [8.821, 7.913, 5.595], [7.364, 7.682, 6.262], [7.902, 3.769, 6.447], [8.051, 7.526, 10.595], [2.826, 2.231, 10.296], [0.332, 0.782, 6.337], [10.494, 8.426, 7.627], [4.043, 2.121, 9.245], [10.331, 9.633, 8.716], [9.469, 2.91, 8.443], [8.859, 4.329, 10.509], [4.723, 3.605, 9.043], [4.518, 6.227, 9.653], [4.932, 0.822, 9.721], [10.488, 4.592, 6.739], [1.016, 7.548, 5.328], [10.08, 3.567, 9.774], [3.54, 8.05, 5.956], [9.413, 3.357, 6.882], [5.029, 6.374, 13.681], [9.624, 3.005, 13.345], [0.295, 0.471, 7.941], [10.479, 2.425, 10.853], [10.304, 8.426, 5.997], [4.581, 6.966, 12.24], [1.853, 0.997, 5.902], [1.072, 8.093, 11.193], [8.923, 7.029, 16.283], [3.02, 2.159, 11.914], [7.146, 3.235, 12.468], [0.294, 2.31, 12.447], [9.912, 2.078, 6.015], [6.963, 6.157, 5.959], [6.286, 4.903, 10.883], [0.776, 4.564, 9.223], [3.625, 4.202, 6.06], [1.872, 6.428, 7.459], [2.273, 7.05, 10.837], [7.716, 8.514, 9.338], [4.018, 8.809, 10.35], [5.524, 4.948, 9.481], [0.669, 10.184, 15.385], [3.558, 1.579, 7.829], [3.666, 2.724, 5.37], [4.418, 2.97, 12.1], [4.994, 9.721, 9.432], [2.983, 0.659, 12.482], [4.324, 0.111, 5.755], [2.386, 6.914, 5.976], [5.187, 4.408, 6.427], [7.48, 7.823, 7.862], [8.766, 7.164, 12.026], [4.714, 9.126, 6.3], [2.556, 3.998, 7.283], [8.532, 8.025, 13.416], [7.681, 4.499, 11.579], [5.635, 3.319, 13.093], [1.777, 2.983, 12.612], [6.7, 4.818, 6.804], [1.29, 4.928, 7.695], [8.179, 5.724, 12.515], [8.807, 9.698, 9.183], [6.391, 5.759, 24.642], [1.141, 8.513, 22.881], [0.83, 0.82, 20.535], [1.133, 5.785, 22.69], [5.981, 6.893, 19.857], [9.849, 9.882, 21.038], [6.671, 8.424, 17.023], [4.645, 8.515, 22.87], [4.644, 0.54, 22.684], [6.391, 0.509, 24.637], [7.699, 3.909, 18.571], [2.889, 5.76, 24.636], [9.894, 9.633, 23.179], [8.139, 1.796, 24.274], [3.585, 6.883, 19.472], [8.14, 7.045, 24.272], [2.134, 8.349, 19.315], [1.159, 0.387, 18.594], [7.489, 3.966, 15.628], [4.641, 1.798, 24.268], [4.64, 3.263, 22.879], [3.148, 2.733, 18.561], [1.715, 2.789, 16.946], [9.891, 8.198, 24.706], [10.406, 4.976, 18.166], [8.062, 0.222, 20.357], [6.389, 8.2, 24.693], [7.488, 7.235, 21.047], [4.641, 7.05, 24.263], [2.996, 0.893, 14.96], [6.389, 2.95, 24.703], [6.173, 7.239, 14.449], [1.137, 3.26, 22.878], [9.888, 5.756, 24.642], [8.147, 8.51, 22.881], [10.409, 0.03, 17.132], [9.886, 4.38, 23.172], [9.888, 2.948, 24.699], [6.849, 9.166, 21.028], [6.566, 4.716, 21.096], [5.173, 7.454, 18.046], [2.887, 4.381, 23.172], [8.252, 9.8, 15.569], [2.894, 8.199, 24.693], [4.667, 5.336, 20.418], [9.894, 0.507, 24.65], [6.208, 3.901, 17.29], [8.658, 7.342, 19.578], [2.888, 2.949, 24.698], [2.894, 9.632, 23.168], [8.146, 0.534, 22.694], [4.642, 5.785, 22.686], [9.814, 4.423, 21.023], [1.139, 1.796, 24.27], [2.895, 0.508, 24.635], [2.912, 4.662, 21.106], [3.91, 0.917, 17.598], [6.95, 1.802, 20.589], [8.091, 3.358, 20.379], [6.391, 4.381, 23.173], [8.137, 3.256, 22.879], [1.138, 7.047, 24.27], [0.864, 6.793, 19.712], [4.813, 3.817, 19.101], [8.138, 5.784, 22.69], [1.116, 4.815, 20.228], [9.514, 1.776, 20.243], [2.155, 9.584, 20.795], [1.136, 0.538, 22.69], [1.707, 6.287, 15.991], [6.397, 9.632, 23.168], [9.878, 6.968, 18.155], [3.742, 6.343, 14.703], [6.554, 1.772, 16.828], [2.393, 4.723, 18.441], [9.069, 3.147, 15.171], [10.324, 7.15, 11.628], [4.489, 0.224, 18.878], [0.373, 0.81, 13.024], [5.652, 5.792, 17.232], [10.34, 4.395, 15.576], [2.483, 8.478, 14.76], [1.774, 10.251, 13.812], [0.52, 8.542, 17.824], [4.34, 3.157, 16.613], [2.844, 7.274, 15.558], [1.456, 8.924, 12.505], [9.443, 1.725, 16.277], [7.78, 7.984, 15.198], [5.468, 10.264, 15.793], [5.561, 2.205, 14.249], [7.032, 10.466, 16.956], [4.003, 9.276, 18.843], [8.565, 10.357, 18.243], [3.51, 7.697, 16.86], [1.608, 2.714, 19.942], [3.948, 1.164, 19.924], [1.262, 4.555, 16.897], [6.019, 0.039, 18.754], [4.579, 1.449, 15.678]]}, "structure_after_r2SCAN": {"cell_angstrom": [10.5, 10.5, 30.0], "elements": "O O Si O O O O Si O O O Si O O O Si O Si Si O O O O O O O Si O Si Si O O O Si O O Si O Si O Si O O O O Si O O Si O Si O O O O Si O O Si O O Si Si O O Si Si O Si Si O O O O Hf O O O O O O O O O Hf Hf O Hf Hf O O Hf O Hf O O O Hf O Hf Hf O O O O O O Hf Hf O O O Hf Hf O O Hf O Hf O O Hf O O O Hf O O O O Hf Hf O Hf O O O Hf O O O O Hf Hf O O O Ta O P O O O O Ta O O P O O Ta O O Ta O O O O O Ta O Ta", "tags": "1000100110000110010010110010011010101111100110011111001110000100111100112212111222122212111221121121212122212211121212112222122111122211211121211111111111111111111111111111", "positions_angstrom": [[6.468, 9.283, 9.897], [10.329, 9.98, 5.519], [3.38, 1.358, 6.222], [6.757, 5.049, 8.416], [0.736, 9.157, 9.974], [6.169, 8.656, 5.719], [4.841, 9.188, 7.901], [3.921, 7.292, 10.768], [5.499, 4.961, 13.618], [3.032, 5.545, 5.294], [8.821, 7.913, 5.595], [7.364, 7.682, 6.262], [7.902, 3.769, 6.447], [8.155, 7.555, 10.538], [2.854, 2.24, 10.269], [0.332, 0.782, 6.337], [10.494, 8.426, 7.627], [4.071, 2.118, 9.228], [10.331, 9.633, 8.716], [9.469, 2.91, 8.443], [8.899, 4.414, 10.464], [4.723, 3.605, 9.043], [4.529, 6.25, 9.646], [4.994, 0.844, 9.692], [10.488, 4.592, 6.739], [1.016, 7.548, 5.328], [10.093, 3.609, 9.745], [3.54, 8.05, 5.956], [9.413, 3.357, 6.882], [5.14, 6.523, 13.665], [9.736, 3.204, 13.237], [0.295, 0.471, 7.941], [10.532, 2.479, 10.807], [10.304, 8.426, 5.997], [4.653, 7.065, 12.219], [1.853, 0.997, 5.902], [1.131, 8.144, 11.191], [9.093, 7.266, 16.151], [3.11, 2.294, 11.871], [7.221, 3.349, 12.436], [0.387, 2.442, 12.385], [9.912, 2.078, 6.015], [6.963, 6.157, 5.959], [6.321, 4.977, 10.865], [0.791, 4.597, 9.217], [3.625, 4.202, 6.06], [1.872, 6.428, 7.459], [2.324, 7.088, 10.86], [7.737, 8.534, 9.316], [4.028, 8.856, 10.34], [5.523, 4.96, 9.479], [0.792, 10.335, 15.309], [3.558, 1.579, 7.829], [3.666, 2.724, 5.37], [4.487, 3.147, 11.997], [5.021, 9.738, 9.42], [3.122, 0.806, 12.477], [4.324, 0.111, 5.755], [2.386, 6.914, 5.976], [5.187, 4.408, 6.427], [7.48, 7.823, 7.862], [8.853, 7.247, 11.983], [4.714, 9.126, 6.3], [2.556, 3.998, 7.283], [8.632, 8.189, 13.298], [7.74, 4.608, 11.541], [5.698, 3.477, 13.013], [1.865, 3.125, 12.539], [6.7, 4.818, 6.804], [1.29, 4.928, 7.695], [8.234, 5.826, 12.482], [8.799, 9.741, 9.145], [6.606, 6.053, 24.446], [1.356, 8.807, 22.685], [1.039, 1.11, 20.385], [1.347, 6.08, 22.494], [6.218, 7.172, 19.65], [10.062, 10.178, 20.847], [6.882, 8.691, 16.9], [4.859, 8.809, 22.674], [4.858, 0.834, 22.489], [6.606, 0.803, 24.441], [7.877, 4.203, 18.365], [3.103, 6.055, 24.44], [10.108, 9.927, 22.983], [8.354, 2.09, 24.078], [3.807, 7.17, 19.334], [8.354, 7.339, 24.076], [2.357, 8.671, 19.13], [1.46, 0.599, 18.483], [7.635, 4.241, 15.467], [4.856, 2.092, 24.072], [4.854, 3.558, 22.683], [3.367, 3.008, 18.461], [1.844, 2.972, 16.892], [10.105, 8.492, 24.51], [10.61, 5.192, 18.057], [8.267, 0.52, 20.165], [6.603, 8.494, 24.497], [7.708, 7.514, 20.856], [4.855, 7.344, 24.067], [3.063, 1.082, 14.928], [6.603, 3.244, 24.507], [6.294, 7.416, 14.367], [1.351, 3.555, 22.682], [10.102, 6.05, 24.446], [8.361, 8.804, 22.685], [10.639, 0.332, 17.058], [10.101, 4.674, 22.976], [10.102, 3.242, 24.503], [7.076, 9.45, 20.827], [6.8, 5.026, 20.9], [5.364, 7.733, 17.889], [3.102, 4.675, 22.976], [8.333, 10.049, 15.328], [3.109, 8.494, 24.497], [4.886, 5.64, 20.258], [10.109, 0.802, 24.455], [6.35, 4.18, 17.128], [8.908, 7.578, 19.41], [3.103, 3.243, 24.503], [3.108, 9.927, 22.972], [8.361, 0.828, 22.498], [4.856, 6.079, 22.49], [10.026, 4.72, 20.838], [1.354, 2.091, 24.075], [3.11, 0.803, 24.439], [3.138, 4.929, 20.913], [4.091, 1.174, 17.532], [7.172, 2.112, 20.401], [8.311, 3.658, 20.17], [6.605, 4.676, 22.977], [8.352, 3.551, 22.683], [1.352, 7.341, 24.074], [1.119, 7.072, 19.496], [5.035, 4.103, 18.941], [8.353, 6.078, 22.494], [1.332, 5.108, 20.065], [9.731, 2.065, 20.006], [2.401, 9.855, 20.65], [1.351, 0.832, 22.494], [1.793, 6.58, 15.932], [6.612, 9.927, 22.972], [10.126, 7.224, 17.978], [3.884, 6.529, 14.735], [6.726, 2.048, 16.655], [2.628, 4.986, 18.259], [9.207, 3.391, 15.056], [10.414, 7.174, 11.632], [4.74, 0.511, 18.794], [0.476, 0.959, 12.98], [5.788, 6.072, 17.045], [10.516, 4.607, 15.446], [2.694, 8.681, 14.63], [1.886, 10.393, 13.74], [0.684, 8.847, 17.686], [4.463, 3.395, 16.487], [2.969, 7.508, 15.512], [1.506, 9.052, 12.451], [9.586, 1.958, 16.153], [7.911, 8.2, 15.094], [5.589, 10.485, 15.742], [5.603, 2.338, 14.13], [7.236, 10.758, 16.774], [4.281, 9.558, 18.772], [8.777, 10.602, 18.063], [3.597, 8.005, 16.815], [1.802, 2.995, 19.798], [4.217, 1.462, 19.837], [1.436, 4.75, 16.779], [6.265, 0.366, 18.61], [4.66, 1.643, 15.603]]}, "run_times": ["melt and quench of 2 cells with the learned potential PET-MAD, 64 runs (172 atoms): 3,131 to 8,071 s each on 4 vCPUs (AMD EPYC).", "r²SCAN relaxation, 128 runs (172 atoms): 114 to 1,486 s each on 16 vCPUs (AMD EPYC, Intel Xeon).", "HSE06 single point, 4 runs (172 atoms): 612 to 1,026 s each on 16 vCPUs (AMD EPYC, Intel Xeon)."]}